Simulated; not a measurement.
{"formula": "InGaF4", "space_group": "C2/c", "property": "vacancy", "of": {"defect": "F vacancy", "site": ["F", "8f", 0.1131, 0.3744, 0.9171], "charge": 0}, "method": {"name": "r²SCAN supercell, relaxed in a fixed cell", "program": "dft", "known_error": "In 25 pure metals the vacancy's energy was 0.3 eV from the measured one on average and up to 1.1 eV off, and five vacancies other than O's in compounds with a gap were 0.2 to 1.1 eV too low; no alloy or metallic compound was checked, and of magnetic compounds only two oxides, whose O vacancies were 0.3 and 0.9 eV too high."}, "notes": ["It is in a supercell of 72 atoms that repeats every 10.4 Å.", "In the compound the chemical potential of F is at most its element's, and wherever it is lower, the vacancy costs less by as much.", "Only the neutral defect was calculated, though in a crystal with a gap a charged one may cost less.", "An element's sites are numbered in the order in which the structure lists them.", "The remaining notes are on the crystal's structure and ground state.", "The gap of a halide in r²SCAN is typically 25 to 35% too narrow, by our tests."], "structure": {"cell": {"a": 13.333, "b": 5.036, "c": 5.349, "beta": 108.03}, "sites": [["In", "4e", 0, 0.2327, 0.25], ["Ga", "4c", 0.25, 0.25, 0], ["F", "8f", 0.1131, 0.3744, 0.9171], ["F", "8f", 0.2107, 0.0458, 0.6795]], "relaxed_in": "r²SCAN", "starting_structure": "a calculated one from the Open Quantum Materials Database"}, "values": {"formation_energy_with_its_atom_put_in_its_element_eV": 5.24, "the_same_with_no_atom_moved_eV": 5.44, "element_as": "F₂ molecules", "change_of_net_moment_muB": 1.0}, "ground_state": {"method": "r²SCAN", "program": "dft", "energy_above_hull_meV_per_atom": 0, "magnetic_order": "none"}, "notes_on_the_results": {"notes": ["Of the sites that DFT relaxed, the cheapest is F1.", "Relaxing moves the nearest atom, Ga, by 0.11 Å inwards. The distances that shorten by 0.4 Å or more, to under 3.6 Å, are 1 Ga–In from 4.11 to 3.04 Å, 1 F–In from 3.49 to 2.99 Å and 1 F–In from 3.92 to 3.32 Å. One further In atom moves by 1.0 Å.", "The crystal's gap in r²SCAN is 2.32 eV, and the vacancy leaves 1.0 electrons in it, about 0.5 eV above the valence band, and 1.0 empty states in it, about 1.6 eV above the valence band.", "A learned potential (PET-OMat) gave DFT its first guesses. It also pushed the atoms around this vacancy to look for other minima, and the lowest that it reached in that way led DFT to a higher form. From the undistorted crystal, DFT reached the same energy. Also relaxed: F1 from a pushed guess, 0.46 eV higher (its largest move is F's 2.34 Å, its shortest new contact is F–In at 2.30 Å and its highest filled level lies about 1.1 eV above the valence band); F2 from a pushed guess, 0.61 eV higher (its largest move is In's 0.92 Å and its shortest new contact is F–In at 2.28 Å); F2 from its first guess, 0.67 eV higher (its largest move is F's 0.29 Å and its highest filled level lies about 0.4 eV above the valence band)."]}, "run_times": {"this_property": ["The learned potential PET-OMat, relaxations of a supercell with a vacancy (71 atoms, 2 defect positions): 1.8 min on 16 vCPUs (AMD EPYC).", "r²SCAN relaxation in a fixed cell, 10 runs (9 k-points): from 37 s to 90 s (both of those: 71 atoms, 10 steps) on 16 vCPUs, summing to 9.8 min.", "r²SCAN single point, 13 runs (71 atoms): from 22 s (9 k-points) to 83 s (18 k-points, spin-polarised) on 16 vCPUs, summing to 8.9 min.", "r²SCAN single point, 2 runs (12 atoms): 8 s (54 k-points) and 23 s (108 k-points) on 4 vCPUs.", "Together these used 5.5 vCPU-hours.", "Its runs, timed or not, include those on the perfect crystal, but not any shared ones behind its element's energy."]}}